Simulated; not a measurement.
{"material": "amorphous Zn₇₀Sn₃₀ oxide", "family": "amorphous oxide semiconductors", "design": {"base": "Zn", "second": "Sn", "second_percent": 30, "third": null, "third_percent": 0, "fourth": null, "fourth_percent": 0}, "nominal_atomic_percent": {"O": 56.52, "Sn": 13.04, "Zn": 30.43}, "method": "One cell of this glass, which learned potentials quenched from the melt and DFT then relaxed. One cell's values scatter about the glass's. Springs kept the hot anions from pairing. So fast a quench leaves more disorder than a real glass has, and the composition may really crystallise or unmix. VASP then calculated the cells in r²SCAN+rVV10 at one k-point, without spin. A cell counts as relaxed if no force is over 0.15 eV/Å. A learned potential proposes how the ions follow a strain or a field, and directions in which it slides are pinned. That can leave one cell's modulus a fifth too high. The moduli are Voigt's averages, an upper bound. Neighbours are counted within 1.32 times the cation's usual distance to its three nearest anions, and their means are over the cations. The mean bond length averages each kind of bond's median. The formation energy is from the elements' crystals and molecules, whose runs had their own cutoff and k-meshes, with no correction. The electrons' responses are plain r²SCAN's. ε∞ is from our DFT code, by perturbation theory on a 3×3×3 mesh, with the cells as VASP had relaxed them. The ions' part of κ is VASP's, with Born charges from a finite field at one k-point. The spectrum is VASP's, of independent electrons on a 3×3×3 mesh, with the empty bands raised by HSE06's shift. Tauc's line is fitted where α is 30,000 to 200,000 per cm, and no gap is given where it ends well below the cells' lowest transitions. The index is at 633 nm, from our DFT code's ε∞, with that spectrum's dispersion.", "check_against_measurements": {"summary": "Against measurements on dense films and bulk glasses of oxides and oxynitrides, this method's mean error, and its root-mean-square error in a change, were: density 1% low and 5% (45 cases); Young's modulus 18% low and 21% (29 cases); index 1% high and 3% (34 cases); dielectric constant κ 3% low and 37% (76 cases); Tauc gap 13% low and 23% (31 cases, and 1 with no value). Over amorphous materials of all sorts, they were 1% high and 2% for 50 bond lengths, and 1% high and 13% for 53 coordination numbers. No formation energy or thermal conductivity was compared. Those cases had ε∞ from VASP's finite field at one k-point, so the index and κ with our DFT code's ε∞ haven't been compared with measurements.", "properties": {"density": {"bar": "met", "least_change_taken_as_resolved": "12%"}, "Young's modulus": {"bar": "missed, with an error in a change of 21% (23% among films), against a bar of 11% and 64% for predicting no change", "least_change_taken_as_resolved": "26%"}, "refractive index": {"bar": "missed, with an error in a change of 4.1% among films, against a bar of 3.5% and 19% for predicting no change", "least_change_taken_as_resolved": "7%"}, "dielectric constant κ": {"bar": "missed, with an error in a change of 37% (45% among films), against a bar of 15% and 90% for predicting no change", "least_change_taken_as_resolved": "57%"}, "mean bond length": {"bar": "missed, with an error in a change of 2.7% among films, against a bar of 2% and 22% for predicting no change", "least_change_taken_as_resolved": "4%"}, "mean coordination number": {"bar": "missed, with an error in a change of 13% (15% among films), against a bar of 10% and 69% for predicting no change", "least_change_taken_as_resolved": "17%"}}}, "atoms_in_the_cell": {"O": 56, "Sn": 13, "Zn": 30}, "density_g_per_cm3": 6.075, "youngs_modulus_gpa": 106.637, "mean_coordination": 4.791, "mean_bond_length_angstrom": 2.027, "formation_energy_ev_per_atom": -1.642, "static_dielectric_constant": 14.704, "refractive_index": 2.154, "bulk_modulus_gpa": 108.37, "shear_modulus_gpa": 39.909, "electronic_dielectric_constant": 4.341, "hse06_gap_between_levels_at_gamma_ev": 2.178, "failures": [], "structure_from_the_learned_potential": {"cubic_cell_side_angstrom": 10.647, "positions_angstrom": {"O": [[5.274, 1.527, 5.033], [6.797, 9.616, 5.455], [10.38, 0.555, 6.792], [8.083, 1.209, 4.837], [2.398, 2.331, 3.125], [7.471, 9.57, 8.103], [1.558, 5.019, 5.318], [1.338, 8.127, 6.312], [4.765, 4.373, 3.725], [9.873, 3.135, 5.12], [7.976, 10.238, 2.444], [9.226, 6.022, 5.9], [0.591, 3.408, 0.225], [0.818, 5.887, 7.897], [3.232, 2.83, 0.087], [3.708, 7.219, 3.751], [0.097, 8.545, 8.827], [4.881, 0.212, 10.152], [1.233, 3.18, 8.028], [0.187, 6.104, 10.525], [8.594, 7.765, 3.324], [7.979, 3.894, 0.208], [7.676, 4.083, 3.099], [6.605, 6.887, 6.286], [2.962, 10.094, 1.89], [2.622, 5.298, 1.737], [1.941, 0.144, 9.327], [3.145, 5.461, 8.898], [9.446, 8.913, 5.965], [5.691, 1.592, 2.404], [2.527, 7.759, 0.201], [5.009, 5.843, 0.581], [7.355, 1.24, 0.096], [9.169, 2.074, 2.092], [6.314, 5.714, 8.712], [1.073, 7.628, 3.51], [2.572, 10.214, 4.821], [0.064, 10.56, 3.81], [6.698, 4.041, 6.188], [8.822, 6.835, 8.474], [9.014, 3.936, 8.158], [3.979, 3.47, 6.573], [6.348, 6.751, 2.904], [0.49, 0.358, 1.07], [8.055, 6.804, 0.802], [5.88, 8.741, 0.467], [4.538, 8.381, 8.485], [5.974, 2.993, 8.931], [4.512, 0.732, 7.481], [0.039, 8.311, 1.172], [7.546, 1.638, 7.409], [3.696, 6.151, 6.39], [8.502, 9.389, 0.027], [9.671, 1.301, 9.51], [10.315, 5.267, 2.601], [5.458, 9.517, 3.017]], "Sn": [[1.059, 6.609, 1.752], [10.284, 7.333, 7.126], [0.714, 9.835, 5.542], [8.258, 10.581, 6.565], [5.61, 2.387, 7.01], [9.169, 0.495, 0.814], [7.98, 2.519, 9.274], [6.558, 0.322, 3.843], [9.474, 7.678, 10.257], [2.397, 4.642, 7.107], [7.735, 5.489, 7.329], [4.557, 5.924, 2.564], [7.105, 8.394, 1.966]], "Zn": [[6.868, 5.51, 10.53], [7.176, 2.738, 1.77], [0.047, 4.51, 9.264], [1.642, 0.665, 2.655], [9.776, 1.637, 3.86], [10.173, 8.816, 3.001], [5.005, 5.038, 5.51], [4.421, 7.762, 10.449], [1.564, 2.032, 9.803], [4.79, 10.582, 1.391], [4.669, 6.436, 8.028], [4.257, 2.537, 3.524], [1.743, 6.887, 9.327], [4.782, 2.055, 10.051], [0.108, 10.51, 8.704], [9.701, 3.834, 1.355], [2.271, 6.819, 4.994], [6.08, 8.554, 7.238], [3.605, 4.68, 10.534], [3.482, 9.023, 3.373], [10.385, 2.711, 6.909], [7.734, 7.754, 5.016], [3.807, 0.439, 5.814], [1.955, 3.379, 1.644], [8.242, 5.85, 2.699], [7.899, 3.339, 4.817], [10.474, 4.929, 4.569], [3.692, 10.155, 8.774], [6.72, 10.079, 9.818], [1.703, 9.581, 0.41]]}}, "structure_relaxed_by_dft": {"cubic_cell_side_angstrom": 10.635, "positions_angstrom": {"O": [[5.281, 1.528, 5.026], [6.783, 9.603, 5.441], [10.373, 0.555, 6.783], [8.083, 1.206, 4.826], [2.374, 2.331, 3.167], [7.448, 9.554, 8.081], [1.557, 5.006, 5.297], [1.34, 8.117, 6.296], [4.762, 4.361, 3.724], [9.864, 3.135, 5.123], [7.975, 10.212, 2.43], [9.203, 6.027, 5.884], [0.604, 3.415, 0.23], [0.814, 5.877, 7.869], [3.239, 2.813, 0.128], [3.702, 7.208, 3.744], [0.118, 8.529, 8.809], [4.877, 0.203, 10.143], [1.232, 3.171, 8.025], [0.189, 6.104, 10.508], [8.58, 7.75, 3.33], [7.971, 3.892, 0.215], [7.678, 4.082, 3.114], [6.572, 6.867, 6.275], [2.953, 10.091, 1.881], [2.622, 5.297, 1.741], [1.935, 0.141, 9.315], [3.129, 5.448, 8.894], [9.432, 8.904, 5.959], [5.687, 1.595, 2.393], [2.524, 7.75, 0.211], [5.006, 5.816, 0.582], [7.34, 1.239, 0.081], [9.153, 2.079, 2.081], [6.308, 5.714, 8.715], [1.077, 7.655, 3.499], [2.567, 10.207, 4.815], [0.058, 10.556, 3.8], [6.692, 4.033, 6.197], [8.809, 6.837, 8.457], [9.004, 3.94, 8.146], [3.969, 3.452, 6.567], [6.336, 6.727, 2.904], [0.495, 0.385, 1.057], [8.058, 6.805, 0.81], [5.891, 8.708, 0.456], [4.517, 8.363, 8.475], [5.968, 2.996, 8.926], [4.55, 0.693, 7.466], [0.036, 8.319, 1.164], [7.542, 1.634, 7.402], [3.689, 6.136, 6.386], [8.516, 9.4, 10.616], [9.671, 1.325, 9.495], [10.315, 5.273, 2.592], [5.449, 9.508, 3.007]], "Sn": [[1.066, 6.62, 1.742], [10.274, 7.325, 7.109], [0.712, 9.826, 5.526], [8.242, 10.568, 6.553], [5.6, 2.38, 7.011], [9.159, 0.5, 0.804], [7.972, 2.525, 9.261], [6.556, 0.325, 3.831], [9.464, 7.674, 10.237], [2.389, 4.629, 7.09], [7.721, 5.489, 7.325], [4.548, 5.908, 2.562], [7.085, 8.372, 1.98]], "Zn": [[6.861, 5.512, 10.532], [7.171, 2.748, 1.773], [0.055, 4.506, 9.247], [1.641, 0.665, 2.657], [9.78, 1.659, 3.846], [10.14, 8.822, 2.987], [5.018, 5.044, 5.504], [4.421, 7.736, 10.445], [1.561, 2.022, 9.816], [4.779, 10.565, 1.387], [4.656, 6.416, 8.029], [4.249, 2.528, 3.525], [1.743, 6.891, 9.302], [4.811, 2.055, 10.092], [0.1, 10.5, 8.696], [9.697, 3.842, 1.346], [2.266, 6.813, 4.988], [6.043, 8.55, 7.214], [3.576, 4.668, 10.532], [3.46, 9.009, 3.366], [10.365, 2.688, 6.913], [7.736, 7.729, 5.029], [3.819, 0.433, 5.8], [1.946, 3.379, 1.673], [8.245, 5.84, 2.709], [7.887, 3.325, 4.827], [10.46, 4.924, 4.556], [3.682, 10.141, 8.77], [6.705, 10.056, 9.8], [1.694, 9.579, 0.406]]}}, "run_times": ["r²SCAN response to a field in our DFT code, 4 runs (99 to 101 atoms): 29 to 32 s each on one H100."]}